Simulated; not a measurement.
{"formula": "C13H13N3OS", "space_group": "P2_1", "property": "band gap", "method": {"name": "HSE06, without phonons or spin–orbit coupling, but for the values that name the coupling", "program": "dft", "known_error": ""}, "notes": ["HSE06's band edges were sought on its k-mesh, at points where the ground state's bands lie at or near their edges, and where its own levels pointed to a narrower gap. So a place that symmetry doesn't fix is usually taken from those bands, and is only rough.", "Coordinates of k are in the reciprocal axes of the conventional cell."], "values": {"band_gap_eV": 3.0, "gap_type": "indirect, but nearly direct", "valence_top_at": "Γ", "conduction_bottom_at": "near k = (0.5, 0.33, 0)", "least_direct_gap_eV": 3.02, "least_direct_gap_at": "Γ", "band_gap_with_spin_orbit_eV": 2.99}, "structure": {"cell": {"a": 7.862, "b": 6.473, "c": 11.739, "beta": 102.89}, "sites": [["C", "2a", 0.0656, 0.0251, 0.1016], ["C", "2a", 0.1486, 0.676, 0.6179], ["C", "2a", 0.1588, 0.6866, 0.5023], ["C", "2a", 0.2043, 0.7102, 0.2581], ["C", "2a", 0.2073, 0.5, 0.6856], ["C", "2a", 0.2301, 0.5224, 0.4486], ["C", "2a", 0.2575, 0.5323, 0.3316], ["C", "2a", 0.271, 0.3342, 0.6349], ["C", "2a", 0.2775, 0.8942, 0.9906], ["C", "2a", 0.284, 0.3416, 0.5171], ["C", "2a", 0.3366, 0.3631, 0.2889], ["C", "2a", 0.3559, 0.1732, 0.4672], ["C", "2a", 0.3813, 0.1831, 0.356], ["H", "2a", 0.097, 1.0942, 0.1884], ["H", "2a", 0.0562, 0.4378, 0.9103], ["H", "2a", 0.054, 0.1459, 0.0364], ["H", "2a", 0.0976, 0.8064, 0.6578], ["H", "2a", 0.1141, 0.8262, 0.4541], ["H", "2a", 0.1147, 0.8206, 0.2828], ["H", "2a", 0.2046, 0.4964, 0.7774], ["H", "2a", 0.315, 0.1959, 0.6853], ["H", "2a", 0.3349, 0.5026, 0.1477], ["H", "2a", 0.3939, 0.0361, 0.52], ["H", "2a", 0.4409, 0.0573, 0.3181], ["H", "2a", 0.4837, 0.7036, 0.0643], ["H", "2a", 0.4675, 0.7764, 0.921], ["O", "2a", 0.3694, 0.3622, 0.1814], ["N", "2a", 0.2054, 0.8881, 0.0867], ["N", "2a", 0.2612, 0.7314, 0.1632], ["N", "2a", 0.4099, 0.7637, 0.9897], ["S", "2a", 0.2022, 0.0511, 0.876]], "relaxed_in": "r²SCAN+rVV10", "starting_structure": "a measured one from the Crystallography Open Database"}, "ground_state": {"method": "r²SCAN+rVV10", "program": "dft", "energy_above_hull_meV_per_atom": 211, "band_gap_eV": 2.33, "magnetic_order": "none"}, "notes_on_the_results": {"notes": ["The gap with spin–orbit coupling is HSE06's, less the 0.01 eV that the coupling takes from the gap in r²SCAN on this structure.", "The remaining notes are on the crystal's structure and ground state.", "Its volume ends 6% smaller than in the measured structure from which it began. The calculation leaves out thermal and zero-point expansion."]}, "run_times": {"this_property": ["HSE06 single point with band energies (62 atoms, 18 k-points, bands at 9 k-points): 55 s on 32 vCPUs (Intel Xeon).", "r²SCAN single point, 2 runs (62 atoms): 13 s (18 k-points) and 21 s (72 k-points) on 16 vCPUs (Intel Xeon).", "r²SCAN single point with band energies, 3 runs (62 atoms, 18 k-points): from 28 s (bands at 22 k-points) to 35 s (bands at 56 k-points) on 16 vCPUs (Intel Xeon), summing to 91 s.", "r²SCAN+SOC single point with band energies (62 atoms, 18 k-points, with a search for the band edges over many further k-points): 2.8 min on 16 vCPUs (Intel Xeon).", "Together these used 1.8 vCPU-hours.", "Of these, the runs added for a study of the band edges with spin–orbit coupling (methods run: r²SCAN, r²SCAN+SOC) used 78 vCPU-minutes.", "A calculation may also rest on runs that weren't added for it."]}}